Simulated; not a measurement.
{"formula": "Ca2MgWO6", "space_group": "P2_1/c", "property": "point defect", "of": {"defect": "Ca on Mg's site"}, "method": {"name": "r²SCAN supercell at one k-point, searched from several starting structures in PBEsol, corrected for its size, and set against HSE06's band edges", "program": "VASP 6.6.1, with our DFT code for the band edges and the permittivity, and pydefect 0.10.1 for the correction", "known_error": "This sort of defect wasn't checked systematically, but donors' levels deeper than 0.1 eV were 0.4 eV from measured ones on average, and anion vacancies' 0.6 eV, and localised holes were up to 0.8 eV too deep; formation energies were 0.5 eV off for Schottky and Frenkel pairs, nearly all in halides, and a like calculation of neutral oxygen vacancies was 0.8 eV off."}, "notes": ["Charges from +4 to −2 were calculated, in a supercell of 80 atoms whose images lie 10.8 Å apart. There, at one mean-value k-point, away from Γ, VASP relaxed 23 defect structures with PBEsol, and then, with r²SCAN, the best at each charge that the defect held. A relaxation stops, often at its first step in the second functional, once it is predicted to gain under 4 meV more in the first or 8 meV in the second, and that gain is counted. One that runs out of steps may have up to 50 meV left. The size correction (after Kumagai and Oba) uses a static permittivity of 18 to 21 by axis.", "An electron that might trap itself beside it wasn't sought. This Ca has no valence electron left to give once the defect's charge is 0, so at +2 the further holes are on the host's atoms. Only the nearest neighbours are listed, so longer bonds may be left out. In such a compound of W, HSE06's gap may be too wide as well as too narrow, and the levels' depths err with it. The edges' error also passes into the formation energies of charged states, and of those with a shallow or localised carrier.", "The remaining notes are on the crystal's structure and ground state.", "In a wide-gap oxide of Ti, V, Nb, Ta, Mo or W, the gap in r²SCAN is typically 0 to 15% below the measured edge of absorption, by our tests."], "caution": "Some of these results are doubtful; see the notes after them.", "structure": {"cell": {"a": 5.402, "b": 5.556, "c": 9.396, "beta": 124.95}, "sites": [["Ca", "4e", 0.2362, 0.0509, 0.7478], ["Mg", "2a", 0, 0, 0], ["W", "2d", 0.5, 0, 0.5], ["O", "4e", 0.17, 0.1953, 0.4563], ["O", "4e", 0.2589, 0.7162, 0.4509], ["O", "4e", 0.3483, 0.0276, 0.2595]], "relaxed_in": "r²SCAN", "starting_structure": "a measured one from the Crystallography Open Database"}, "values": {"host_band_gap_eV": 4.85, "stable_charges": [2, 1, 0], "further_charges_may_be_stable": true, "transition_levels": [{"charges": "+2/+1", "above_valence_band_eV": null, "below_conduction_band_eV": null}, {"charges": "+1/0", "above_valence_band_eV": 1.08, "below_conduction_band_eV": 3.77, "kind": "hole localised at the defect"}], "formation_energy_with_fermi_level_at_valence_band_top_eV": {"+2": -0.31, "+1": -0.24, "0": 0.85}, "formation_energy_with_fermi_level_in_mid_gap_eV": 0.85, "growth_for_these_energies": {"favours_the_defect": "most", "chemical_potentials_from_elements_at_0_K_eV": {"Ca": -2.76, "Mg": -2.21}, "in_equilibrium_with": ["solid Ca₃WO₆ from the Materials Project"]}, "opposite_growth": {"chemical_potentials_from_elements_at_0_K_eV": {"Ca": -5.83, "Mg": -4.85}, "in_equilibrium_with": ["solid MgO from the Materials Project", "solid CaWO₄ from the Materials Project"], "adds_to_formation_energy_eV": 0.44}, "unpaired_electrons": {"+2": 0, "+1": 1, "0": 0}, "capture_of_a_carrier": {"charge_before": 1, "captures": "electron", "zero_phonon_line_eV": 3.77, "relaxation_energy_eV": 1.45, "mean_phonon_energy_meV": 54, "huang_rhys_factor": 26.7, "classical_barrier_to_nonradiative_capture_eV": 0.92, "emission_peak_if_radiative_eV": 2.32, "emission_width_at_300_K_eV": 0.75}}, "ground_state": {"method": "r²SCAN", "program": "our DFT code", "energy_above_hull_meV_per_atom": 0, "magnetic_order": "none"}, "notes_on_the_results": {"notes": ["Aligned by the mean electrostatic potential, HSE06's valence-band top lies 0.74 eV below r²SCAN's, and its conduction-band bottom 0.39 eV above r²SCAN's, whose gap is 3.72 eV with the supercell's settings. These values leave out spin–orbit coupling, which narrows the ground state's gap by 0.08 eV. Unless it is said below, a deep level stays put while those edges move, so its depth changes by that edge's shift.", "The level (+2/+1) isn't settled, since if the localised hole comes out too deep, it comes out too near the valence band. The crossing (+2/0) doesn't depend on that, and lies 0.58 eV above the valence-band top. At the level (+1/0) the hole is localised on a single O (one with 2 Ca, 1 Mg and 1 W neighbours). Its energy is taken from the orbital that it empties, in the distorted cell with that orbital filled, since r²SCAN would spread it out, and moves with the valence-band top from r²SCAN to HSE06.", "At a charge of 0, it has 6 O at 2.21 Å, where Mg had 6 O at 2.07 Å. At a charge of +2, it has 6 O at 2.13 to 2.25 Å, where Mg had 6 O at 2.07 Å, and one O atom has moved 1.1 Å off its site, and two O have formed a bond of 1.50 Å. At a charge of +1 the defect has the localised hole. 63% of its orbital is on one O, with 24% on another O nearby. The first O's bond to W, of 1.92 Å, lengthens by 0.16 Å, its bond to Mg, of 2.06 Å, lengthens by 0.02 Å, and its 2 bonds to Ca, of 2.31 to 2.36 Å, lengthen by between 0.06 and 0.13 Å. Farther out, one O at 2.65 Å moves most, by 0.28 Å inwards.", "At a charge of +1 the defect can capture an electron from the conduction-band bottom, which frees 3.77 eV. The atoms then move, by 3.4 amu^½ Å in mass-weighted distance, and give 1.45 eV to phonons, so the emission peaks at 2.32 eV. Of that relaxation, 0.38 eV is the correction for the cell's size, mostly for the ions' polarisation beyond it. The motion and its forces are only those within the cell. By the forces that set off that motion, the phonons' mean energy is 54 meV, and so the Huang–Rhys factor is 27. That makes the band 0.66 eV wide at half its height in the cold, and 0.75 eV at 300 K. The two states' parabolas cross 0.92 eV up, which is the classical barrier to capture without light. Any error in HSE06's gap passes into these energies. Stiff modes rule the phonons' mean energy, so the Huang–Rhys factor is a lower bound. The electron is taken from its band's edge, though by this method it first traps itself in this crystal, by 0.54 eV, which would lower the zero-phonon line by as much. In our tests in GaN, this method's emission peaks were 0.15 to 0.9 eV too low.", "These further numbers aren't settled. A state at a charge of +3 isn't counted, since this method can't put a further, loosely held hole on the same footing as the trapped first one. If it is counted, then by r²SCAN's own states, at +4, +3, +2 and 0, without the trapped one, (+3/0) lies 0.68 eV above the valence-band top.", "By this method a hole also traps itself in the perfect crystal, by 0.85 eV, so no more than the rest of its depth binds it to the defect.", "These numbers aren't settled, and are only for information. Counted from the valence-band top, the runs put the level (+2/+1) at 0.07 eV.", "O₂ is taken as no richer than at 1000 K and 1 bar, and all else is at 0 K. With the Fermi level less than 0.24 eV above the valence-band top its energy is below zero, so it would form until it had pushed the Fermi level back."]}, "run_times": {"this_property": ["Our DFT code, r²SCAN single point (20 atoms, 36 k-points): 10 s on 4 vCPUs (AMD EPYC).", "Our DFT code, HSE06 single point with band energies (20 atoms, 24 k-points, bands at 4 k-points): 66 s on 16 vCPUs (AMD EPYC).", "Our DFT code, r²SCAN single point with band energies (20 atoms, 90 k-points, bands at 4 k-points): 12 s on 4 vCPUs (AMD EPYC).", "Our DFT code, r²SCAN DFPT Γ-point phonons, permittivity and Born charges with their ground state (20 atoms, 36 k-points, further k-points of its own for the field's response): 56 s on 16 vCPUs (AMD EPYC).", "pydefect, finite-size charge corrections, 27 runs: 2 to 5 s each on 4 vCPUs, summing to 86 s.", "Its runs, timed or not, include those on the perfect crystal, and any on an element, but not those behind its hull of competing phases."]}}